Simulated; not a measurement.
{"guest": "Sc", "face": "ε-TaN(10-11)", "about": "Sc in place of Ta, from the face inwards. That bears on whether it gathers at the face of a growing film of TaN, or is buried in it. The face was cut from the crystal with a = 5.21, c = 2.91 Å, with N outermost.", "method": "Plane-wave PAW DFT in VASP 6.6.1, with its usual datasets at 450 eV. rev-vdW-DF2 made the structures, from the proposals of the learned potential PET-MAD. RPBE, BEEF-vdW and r²SCAN+rVV10 are single points on those, with all lengths scaled to each one's own lattice. The face is an ideal one, in a small cell with no other defect, and energies are electronic unless they say otherwise. The slab is Ta45N45, 11.6 Å thick with its lowest 33 atoms held, in a cell of 0.84 nm² by 25.2 Å. Its k-mesh is 2×2 shifted for structures and 4×4 shifted for energies, which are extrapolated from a Gaussian smearing of 0.2 eV, and have a dipole correction. The slab's runs have no spin, and each state was tested for a magnet from one start in rev-vdW-DF2. Against rev-vdW-DF2's, lengths are +0.8% in RPBE, +0.4% in BEEF-vdW, -0.2% in r²SCAN+rVV10. The guest is counted from solid Sc, and the atom that it replaces from solid Ta, which needn't be in equilibrium with this compound.", "search": "One Ta atom was replaced in each of 4 of its planes, which belong to 2 unlike sublattices. Energies are compared within each. At each site, PET-MAD relaxed 32 starts up to 1.5 Å off the site, and DFT the lowest one or two that stayed within 2.4 Å of it and left the other atoms on theirs. Any structure in which whole planes of the film had slid was set aside, even if lower, since these values are for the unfaulted film. The guest may be lower between the atoms, on top of the face, or where a neighbour has filled the site, none of which is sought here, and nor is any barrier.", "known_errors": ["Our check against measurements, mostly quoted ones, had only lone atoms in pure metals, with no halogen and only two on a lattice site. It added the interstitials' zero-point energies. For the deepest H's energy against the enthalpy of solution in the bulk, in 14 cases (H), rev-vdW-DF2 was off by a mean 0.11 eV (24% of their mean size), and by 21% in the changes between them, which met our mark. The first figure is 42% in RPBE, 52% in BEEF-vdW and 23% in r²SCAN+rVV10. For the face's state against the deepest, beside the enthalpy of segregation, in 15 cases (C, S, Si and H), rev-vdW-DF2 was off by a mean 0.29 eV (23% of their mean size), and by 56% in the changes between them, which missed our mark. The first figure is 25% in RPBE, 25% in BEEF-vdW and 30% in r²SCAN+rVV10. Those on a lattice site were off by 0.70 eV (50%) and 0.75 eV (79%), against measurements that we had marked beforehand as weak.", "In random samples, the differences between a case's states and tops moved by a mean 0.01 eV (1% of their mean size) and at most 0.10 eV, in 174 cases, with two more k-points each way in rev-vdW-DF2. Lone atoms' formation energies then moved by a mean 0.01 eV (1% of their mean size) and at most 0.14 eV, in 171 cases. The Bader charges' grid wasn't tested.", "Our DFT code, a second code with its own datasets, differed on the energies between states and tops by a mean 0.02 eV (1% of their mean size) and at most 0.14 eV, in 122 cases, and in r²SCAN+rVV10 by a mean 0.02 eV (1% of their mean size) and at most 0.15 eV, in 122 cases. It didn't repeat the formation energies.", "On lattice sites, a larger slab moved those differences in rev-vdW-DF2 by a mean 0.11 eV (13% of their mean size) and at most 0.53 eV, in 18 cases, and the formation energies by a mean 0.09 eV (5% of their mean size) and at most 0.59 eV, in 20 cases.", "Between the atoms, a larger slab moved those differences in rev-vdW-DF2 by a mean 0.08 eV (4% of their mean size) and at most 0.37 eV, in 9 cases, and the formation energies by a mean 0.05 eV (4% of their mean size) and at most 0.20 eV, in 9 cases.", "With three times the starts, on the same potential, 1 of 119 states and 1 of 15 tops were new or over 0.05 eV lower."], "sites": [{"site_under_the_outermost_atoms_Å": 0.6, "sublattice": "A", "the_guest_lies": "in the site", "formation_energy_eV": {"rev-vdW-DF2": -1.94, "RPBE": -1.8, "BEEF-vdW": -1.97, "r²SCAN+rVV10": -1.98, "range": "0.18 eV, 9% of their mean size", "signs": "agree"}, "energy_over_that_at_3.7_Å_eV": {"rev-vdW-DF2": -0.69, "RPBE": -0.62, "BEEF-vdW": -0.66, "r²SCAN+rVV10": -0.71, "range": "0.09 eV, 13% of their mean size", "signs": "agree"}, "in_rev-vdW-DF2": {"move_off_the_site_Å": 0.17, "height_over_the_clean_face's_outermost_atoms_Å": -0.41, "nearest_neighbours_Å": {"N": [2.07, 2.18, 2.22, 2.22], "Ta": [2.91, 3.01, 3.13, 3.23, 3.36]}, "bader_charge_e": 1.62, "largest_move_of_a_film_atom_Å": 0.1, "it_and_its_neighbours_Å": "Sc 0.00 0.00 -0.41; N 0.21 2.02 0.01; N -0.70 0.76 -2.33; N -1.69 -1.36 -0.87; N 1.03 -1.42 -1.77; Ta -0.86 -1.31 -2.86; Ta -1.33 2.57 -1.23; Ta 2.98 -0.39 -1.26; Ta 1.84 2.61 -0.90; Ta 1.01 1.40 -3.29"}}, {"site_under_the_outermost_atoms_Å": 0.9, "sublattice": "B", "the_guest_lies": "in the site", "formation_energy_eV": {"rev-vdW-DF2": -1.08, "RPBE": -1.02, "BEEF-vdW": -1.14, "r²SCAN+rVV10": -1.08, "range": "0.12 eV, 11% of their mean size", "signs": "agree"}, "energy_over_that_at_3.3_Å_eV": {"rev-vdW-DF2": -0.62, "RPBE": -0.65, "BEEF-vdW": -0.67, "r²SCAN+rVV10": -0.68, "range": "0.06 eV, 9% of their mean size", "signs": "agree"}, "in_rev-vdW-DF2": {"move_off_the_site_Å": 0.17, "height_over_the_clean_face's_outermost_atoms_Å": -0.71, "nearest_neighbours_Å": {"N": [2.12, 2.13, 2.17], "Ta": [3.01, 3.15, 3.21, 3.23]}, "bader_charge_e": 1.59, "largest_move_of_a_film_atom_Å": 0.21, "it_and_its_neighbours_Å": "Sc 0.00 0.00 -0.71; N -1.81 -0.75 0.10; N 1.85 -1.05 -0.79; N 0.09 1.88 -1.80; Ta -0.82 -1.24 -3.33; Ta -1.81 -2.57 -0.55; Ta 1.07 -2.99 -1.23; Ta -3.20 -0.06 -1.20"}}, {"site_under_the_outermost_atoms_Å": 3.3, "sublattice": "B", "the_guest_lies": "in the site", "formation_energy_eV": {"rev-vdW-DF2": -0.46, "RPBE": -0.37, "BEEF-vdW": -0.47, "r²SCAN+rVV10": -0.4, "range": "0.10 eV, 24% of their mean size", "signs": "agree"}, "in_rev-vdW-DF2": {"move_off_the_site_Å": 0.01, "height_over_the_clean_face's_outermost_atoms_Å": -3.31, "nearest_neighbours_Å": {"N": [2.09, 2.09, 2.12], "Ta": [2.91, 2.96, 3.22, 3.33, 3.33, 3.33, 3.33, 3.34, 3.34, 3.34, 3.35, 3.35, 3.37, 3.39]}, "bader_charge_e": 1.48, "largest_move_of_a_film_atom_Å": 0.08, "it_and_its_neighbours_Å": "Sc 0.00 0.00 -3.31; N -0.01 1.85 -4.29; N 1.72 -1.20 -3.30; N -1.75 -0.67 -2.32; Ta 0.84 1.24 -0.81; Ta -0.92 -1.33 -5.79; Ta -1.01 -1.35 -0.57; Ta 3.29 0.21 -2.89; Ta 1.86 2.73 -3.70; Ta 2.40 -1.10 -5.34; Ta 0.97 -3.17 -3.70; Ta 0.96 1.43 -6.16; Ta 1.91 -1.79 -1.24; Ta -1.00 3.16 -2.90; Ta -1.89 1.87 -5.34; Ta -3.32 -0.22 -3.69; Ta -1.90 -2.75 -2.89; Ta -2.40 1.16 -1.22"}}, {"site_under_the_outermost_atoms_Å": 3.7, "sublattice": "A", "the_guest_lies": "in the site", "formation_energy_eV": {"rev-vdW-DF2": -1.25, "RPBE": -1.18, "BEEF-vdW": -1.31, "r²SCAN+rVV10": -1.27, "range": "0.13 eV, 10% of their mean size", "signs": "agree"}, "in_rev-vdW-DF2": {"move_off_the_site_Å": 0.0, "height_over_the_clean_face's_outermost_atoms_Å": -3.69, "nearest_neighbours_Å": {"N": [2.18, 2.19, 2.21, 2.21, 2.22, 2.22], "Ta": [2.92, 2.97, 3.0, 3.0, 3.01, 3.32, 3.33, 3.35, 3.35, 3.35, 3.35]}, "bader_charge_e": 1.63, "largest_move_of_a_film_atom_Å": 0.08, "it_and_its_neighbours_Å": "Sc 0.00 0.00 -3.69; N 1.64 -0.44 -2.33; N 0.73 2.03 -3.29; N -1.91 -0.94 -4.29; N 0.73 -1.77 -4.81; N -0.19 0.71 -5.79; N -1.01 0.36 -1.74; Ta -0.89 -1.30 -6.15; Ta 0.93 1.38 -1.24; Ta 1.42 2.08 -5.34; Ta -2.86 0.42 -2.89; Ta 1.43 -2.52 -2.90; Ta -0.96 3.16 -3.31; Ta -1.87 -2.73 -3.31; Ta 3.32 0.21 -3.31; Ta -1.88 1.85 -5.76; Ta 2.40 -1.09 -5.75; Ta -1.05 -1.52 -0.90"}}], "run_times": ["rev-vdW-DF2 single points on a crystal at several volumes in VASP, 3 runs (1 to 6 atoms): 398 to 472 s each on 16 vCPUs (AMD EPYC).", "RPBE single points on a crystal at several volumes in VASP, 3 runs (1 to 6 atoms): 25 to 100 s each on 16 vCPUs (AMD EPYC).", "BEEF-vdW single points on a crystal at several volumes in VASP, 3 runs (1 to 6 atoms): 386 to 589 s each on 16 vCPUs (AMD EPYC).", "r²SCAN+rVV10 single points on a crystal at several volumes in VASP, 3 runs (1 to 6 atoms): 97 to 345 s each on 16 vCPUs (AMD EPYC, Intel Xeon).", "a search with the learned potential PET-MAD, 5 runs (90 atoms): 47 to 98 s each on 16 vCPUs (AMD EPYC, Intel Xeon).", "rev-vdW-DF2 relaxation of a slab in VASP, with the learned potential PET-MAD choosing the steps, 6 runs (90 atoms): 694 to 916 s each on 16 vCPUs (AMD EPYC, Intel Xeon).", "rev-vdW-DF2 single point on a slab in VASP, with Bader's charges by critic2, 5 runs (90 atoms): 737 to 1,341 s each on 16 vCPUs (AMD EPYC, Intel Xeon).", "RPBE, BEEF-vdW and r²SCAN+rVV10 single points on a slab in VASP, 5 runs (90 atoms): 3,536 to 5,899 s each on 16 vCPUs (AMD EPYC, Intel Xeon).", "rev-vdW-DF2 test for spin in VASP, 5 runs (90 atoms): 1,275 to 1,877 s each on 16 vCPUs (AMD EPYC, Intel Xeon)."]}